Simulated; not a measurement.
{"formula": "Sr2InTaO6", "space_group": "P2_1/c", "property": "Seebeck coefficient against doping and temperature", "of": {"carriers": "electrons"}, "method": {"name": "Boltzmann equation at a constant relaxation time, on r²SCAN's bands with spin–orbit coupling", "program": "The DFT code and BoltzTraP2 26.3.1", "known_error": "In our only tests with gaps over 1 eV in r²SCAN, on three oxides and TiCoSb, whose gaps reach 2.2 eV, it fell short of all 14 measured coefficients, typically by a third. Our checks add no k-points between the lines that a note describes, so a value can occasionally be off by several times what they show, above all where many bands cross near an edge, as in a supercell."}, "notes": ["Each mass is that of one parabolic band with as many electrons and the same conductivity or Seebeck coefficient.", "The values without an axis are for grains of all orientations side by side. In so low a symmetry the axes are the conductivity's principal ones, which are found anew at each doping and temperature.", "While one sign of carrier conducts, the coefficient depends on how the relaxation time changes with energy, and not on its length. The second set of values has scattering in proportion to the density of states, which in doped crystals missed measurements by more, nearly always falling short, and sometimes had the wrong sign.", "The highest power factor is sought among the dopings of 10¹⁷ to 10²¹ per cm³ that give the coefficient the carriers' own sign, and leave the Fermi level within 0.5 eV of the gap.", "Doping only moves the Fermi level in the static crystal's bands, which is crude at 10²¹ per cm³. Phonon drag and polarons are left out, and whether the crystal can be so doped or so heated isn't calculated.", "The remaining notes are on the crystal's structure and ground state.", "In a wide-gap oxide of Ti, V, Nb, Ta, Mo or W, the gap in r²SCAN is typically 0 to 15% below the measured edge of absorption, by our tests."], "structure": {"cell": {"a": 5.735, "b": 5.766, "c": 9.933, "beta": 125.19}, "sites": [["Sr", "4e", 0.2555, 0.0292, 0.7496], ["In", "2a", 0, 0, 0], ["Ta", "2d", 0.5, 0, 0.5], ["O", "4e", 0.1913, 0.0158, 0.2606], ["O", "4e", 0.2623, 0.7064, 0.0352], ["O", "4e", 0.3327, 0.2264, 0.0375]], "relaxed_in": "r²SCAN", "starting_structure": "a measured one from the Crystallography Open Database"}, "values": {"net_doping_per_cm3": [1e+18, 1e+19, 1e+20, 1e+21], "seebeck_coefficient_microvolt_per_K": {"300 K": [-518, -325, -159, -54], "600 K": [-648, -451, -261, -107], "900 K": [-725, -527, -331, -152]}, "seebeck_coefficient_with_scattering_by_density_of_states_microvolt_per_K": {"300 K": [-425, -232, -78, 26], "600 K": [-550, -353, -166, -12], "900 K": [-635, -436, -241, -62]}, "seebeck_coefficient_by_axis_microvolt_per_K": {"best conducting": {"300 K": [-518, -325, -159, -59], "600 K": [-650, -452, -263, -109], "900 K": [-726, -527, -332, -152]}, "second": {"300 K": [-516, -322, -157, -53], "600 K": [-647, -450, -260, -108], "900 K": [-726, -528, -332, -155]}, "third": {"300 K": [-522, -328, -161, -49], "600 K": [-648, -451, -260, -103], "900 K": [-723, -525, -329, -150]}}, "conductivity_over_relaxation_time_1e18_per_ohm_m_s": {"300 K": [0.031, 0.31, 2.8, 16], "600 K": [0.02, 0.19, 1.8, 11], "900 K": [0.011, 0.11, 1.0, 7.6]}, "conductivity_over_relaxation_time_by_axis_1e18_per_ohm_m_s": {"best conducting": {"300 K": [0.035, 0.34, 3.2, 19], "600 K": [0.022, 0.22, 2.0, 13], "900 K": [0.012, 0.12, 1.2, 8.7]}, "second": {"300 K": [0.032, 0.32, 2.9, 16], "600 K": [0.02, 0.2, 1.8, 11], "900 K": [0.011, 0.11, 1.0, 7.7]}, "third": {"300 K": [0.027, 0.26, 2.5, 14], "600 K": [0.017, 0.17, 1.6, 9.9], "900 K": [0.0093, 0.092, 0.89, 6.5]}}, "fermi_level_above_the_conduction_band_bottom_eV": {"300 K": [-0.08, -0.02, 0.06, 0.19], "600 K": [-0.25, -0.13, -0.01, 0.14], "900 K": [-0.47, -0.29, -0.11, 0.08]}, "conductivity_mass_in_electron_masses": {"300 K": [0.9, 0.91, 0.99, 1.7], "600 K": [1.4, 1.4, 1.6, 2.5], "900 K": [2.6, 2.6, 2.7, 3.7]}, "seebeck_mass_in_electron_masses": {"300 K": [1.2, 1.2, 1.4, 1.8], "600 K": [1.7, 1.7, 1.7, 1.9], "900 K": [2.0, 2.0, 2.0, 2.1]}, "highest_power_factor_over_relaxation_time_1e10_W_per_m_K2_s": {"300 K": 7.6, "600 K": 16, "900 K": 18}, "doping_at_that_power_factor_per_cm3": {"300 K": 2e+20, "600 K": 4e+20, "900 K": 6e+20}, "seebeck_coefficient_at_that_power_factor_microvolt_per_K": {"300 K": -120, "600 K": -165, "900 K": -186}, "gap_of_these_bands_eV": 4.76}, "ground_state": {"method": "r²SCAN", "program": "dft", "energy_above_hull_meV_per_atom": 0, "magnetic_order": "none"}, "notes_on_the_results": {"notes": ["The bands have a gap of 4.76 eV, against a gap of 4.79 eV without spin–orbit coupling.", "Within 0.3 eV of their bottom, the conduction bands have minima at Γ (one valley), at the zone-boundary point k = (0.5, 0.5, −0.5) (one valley, 0.03 eV higher), at the zone-boundary point k = (0.5, 0.5, −0.5) (one valley, 0.09 eV higher), at the zone-boundary point k = (0.5, 0, 0) (one valley, 0.21 eV higher) and further off at other points. Here k is in the reciprocal axes of the conventional cell. Valleys with a barrier of under 15 meV between them count as one. Where two bands cross, the interpolation can make the crossing look like a valley.", "The sums count the calculated bands' states within 1.2 eV of the band edges, with BoltzTraP2's limit on the Fermi function's argument (fd._FD_XMAX) set to 60. For the second set, our script finds the mean squared velocity at each energy in bins of 0.005 meV, on up to eight randomly shifted k-meshes.", "BoltzTraP2 interpolated the bands from 703 k-points that symmetry leaves distinct, and misses further points near the edges by about 1 meV. The crystal's lattice planes lie up to 8.1 Å apart, so each k-point near a band edge was put on a line of 12 across the zone, at right angles to those planes. As a check, the sums were repeated with lines of half as many, and with a Fourier series that is smoother from one line to the next, each time with other random shifts. That changes the given tables of Seebeck coefficients and conductivities by 1% or less, with a coefficient's size taken as at least 86 μV/K and at most 500."]}, "run_times": {"this_property": ["r²SCAN+SOC single point with band energies, 3 runs (20 atoms, 36 k-points): from 14 s (bands at 5 k-points) to 95 s (bands at 227 k-points) on 16 vCPUs (AMD EPYC), summing to 2.3 min.", "r²SCAN+SOC single point with band energies, 3 runs (20 atoms, 36 k-points): from 65 s to 3.2 min (both of those: bands at 156 k-points) on 16 vCPUs (Intel Xeon), summing to 5.8 min.", "BoltzTraP2, band interpolation and Boltzmann transport, 3 runs (20 atoms, 23 bands): from 34 s (367 irreducible k-points) to 41 s (703 irreducible k-points) on 4 vCPUs (AMD EPYC), summing to 1.9 min.", "BoltzTraP2, band interpolation and search for valleys (20 atoms, 23 bands, 240 irreducible k-points): 3 s on 4 vCPUs (AMD EPYC).", "Together these used 2.3 vCPU-hours."]}}